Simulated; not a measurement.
{"formula": "Y2MoSiO8", "space_group": "I-4", "property": "electronic permittivity and Born charges", "method": {"name": "HSE06 perturbation theory, with the ions held, on the structure from r²SCAN", "program": "dft", "known_error": "In our tests of HSE06 on 19 crystals without moments, the electronic permittivity was typically 2% from the measured one, and at worst 35% too low."}, "notes": ["The indices and the reflectance, at normal incidence, hold well below the gap and above the vibrations, and the polarisability is by Clausius and Mossotti's relation. A single permittivity is a mean over directions, and the single index and the reflectance follow from the mean electronic permittivity. The principal indices are listed lowest first, and the birefringence is their spread.", "Tensors have x along a and y in the plane of a and b, and a Born tensor is that of the atom at its site's listed position, with a row for each direction of the field. An element's sites are numbered in the structure's order.", "The structure's stability wasn't tested in HSE06.", "The remaining notes are on the crystal's structure and ground state.", "The gap in r²SCAN is typically 20 to 30% too narrow, by our tests."], "caution": "The crystal's structure or ground state is in some doubt; see the notes after the results.", "values": {"electronic_permittivity": 4.04, "refractive_index": 2.01, "principal_refractive_indices": [1.959, 2.035, 2.035], "birefringence": 0.076, "reflectance_below_the_gap": 0.113, "electronic_polarisability_Å3_per_formula_unit": 16.7, "electronic_permittivity_tensor": [[4.14, 0, 0], [0, 4.14, 0], [0, 0, 3.84]], "born_charges_e": [{"site": "Y1", "mean": 4.12, "tensor": [[4.51, -0.26, 0], [0.26, 4.51, 0], [0, 0, 3.34]]}, {"site": "Y2", "mean": 4.19, "tensor": [[3.99, 0.42, 0], [-0.42, 3.99, 0], [0, 0, 4.59]]}, {"site": "Mo", "mean": 5.71, "tensor": [[6.23, -0.11, 0], [0.11, 6.23, 0], [0, 0, 4.67]]}, {"site": "Si", "mean": 3.49, "tensor": [[3.4, -0.03, 0], [0.03, 3.4, 0], [0, 0, 3.68]]}, {"site": "O1", "mean": -2.2, "tensor": [[-1.84, -1.05, 0.3], [-1.01, -2.93, 1.03], [0.2, 0.86, -1.83]]}, {"site": "O2", "mean": -2.18, "tensor": [[-2.12, -0.35, -0.27], [-0.39, -2.17, -0.23], [-0.15, -0.39, -2.24]]}]}, "structure": {"cell": {"a": 5.032, "c": 11.001}, "sites": [["Y", "2a", 0, 0, 0], ["Y", "2c", 0, 0.5, 0.25], ["Mo", "2b", 0, 0, 0.5], ["Si", "2d", 0, 0.5, 0.75], ["O", "8g", 0.1493, 0.2674, 0.4195], ["O", "8g", 0.1564, 0.7283, 0.8323]], "relaxed_in": "r²SCAN", "starting_structure": "a guess, made by putting other elements into another crystal's structure, and relaxing or resizing it with learned potentials"}, "ground_state": {"method": "r²SCAN", "program": "dft", "energy_above_hull_meV_per_atom": 0, "magnetic_order": "none"}, "notes_on_the_results": {"notes": ["The remaining notes are on the crystal's structure and ground state.", "In a separate calculation of its elastic constants at 0 K, a strain lowered the structure's energy, so it came out mechanically unstable. These values are for it undistorted."]}, "run_times": {"this_property": ["HSE06 single point (12 atoms, 32 k-points): 21 s on 16 vCPUs (Intel Xeon).", "HSE06 DFPT permittivity and Born charges with their ground state (12 atoms, 32 k-points, further k-points of its own for the field's response): 56 s on 16 vCPUs (Intel Xeon).", "Together these used 21 vCPU-minutes."]}}